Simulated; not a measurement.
{"formula": "NdGdOs2P2O2", "space_group": "P4mm", "property": "magnetic ground state among collinear orders", "method": {"name": "r²SCAN", "program": "our DFT code", "known_error": "On compounds whose moments are Gd's in our tests, it told rightly whether a magnet has a net moment or is an antiferromagnet in 74 of 88, and gave a net moment to 14 of the 68 antiferromagnets. Its competing phases and elements may have used any of our builds. Put on one zero, their energies agreed within 0.13 meV per atom in nine of ten, but about one magnetic run in fifty ended in another state."}, "notes": ["The moments are spins alone, and a site's is that within a sphere whose radius is about 0.4 of its atom's shortest bond.", "The values with spin–orbit coupling rest on a further run, with no atom moved and the spins started along c. All the others leave it out. That run, and the one without it on the same k-points, are VASP's in r²SCAN, since our DFT code can't add it with our PAW files that hold 4f electrons in the core. VASP's hold them there too.", "Nd is calculated as trivalent, with its 4f electrons held in the core, so their moment and levels are left out. Its PAW file is pslibrary's, regenerated with an added f projector that was set by agreement with VASP.", "The ground state's values with spin–orbit coupling are our DFT code's without it, plus the changes that VASP finds in r²SCAN, since our DFT code can't add it with our PAW files that hold 4f electrons in the core.", "r²SCAN can choose the wrong magnetic order in a metal."], "caution": "Some of these results are doubtful; see the notes after them.", "structure": {"cell": {"a": 4.013, "c": 8.167}, "sites": [["Nd", "1a", 0, 0, 0], ["Gd", "1b", 0.5, 0.5, 0.2795], ["Os", "2c", 0.5, 0, 0.6388], ["P", "1a", 0, 0, 0.4929], ["P", "1b", 0.5, 0.5, 0.7859], ["O", "2c", 0.5, 0, 0.1472]], "relaxed_in": "r²SCAN", "starting_structure": "a calculated one from the Open Quantum Materials Database"}, "values": {"magnetic_order_without_the_4f_moments_of_Nd": "antiferromagnetic", "kind_of_order_is_decided_in_this_method": false, "net_moment_without_the_4f_moments_of_Nd_μB_per_formula_unit": 0.0, "site_moments_without_the_4f_moments_of_Nd_μB": {"Gd": [6.85, -6.85]}, "with_spin_orbit": {"sizes_of_spin_moments_without_the_4f_moments_of_Nd_μB": {"Gd": 6.83}}, "without_it_on_the_same_k_points": {"sizes_of_spin_moments_without_the_4f_moments_of_Nd_μB": {"Gd": 6.85}}, "list_of_orders": [{"order": "the ground state's order (spins opposed in all of the Gd–Gd pairs at 4.01 Å and none at 8.19 Å)", "energy_meV_per_magnetic_atom": -1.8}, {"order": "spins opposed in all of the Gd–Gd pairs at 4.01 Å and all at 8.19 Å", "energy_meV_per_magnetic_atom": -1.7}, {"order": "spins opposed in half of the Gd–Gd pairs at 4.01 Å and none at 8.19 Å", "energy_meV_per_magnetic_atom": -0.7}, {"order": "spins opposed in half of the Gd–Gd pairs at 4.01 Å and all at 8.19 Å", "energy_meV_per_magnetic_atom": -0.6}, {"order": "parallel spins", "energy_meV_per_magnetic_atom": 0}]}, "ground_state": {"method": "r²SCAN", "program": "our DFT code", "energy_above_hull_meV_per_atom": 1}, "notes_on_the_results": {"notes": ["By their coarse meshes of k-points, the list's energies can be several meV off.", "The magnetic order is undecided, since the lowest states are too close to rank with confidence. One of them has a net moment of 7.0 μB per formula unit, and the values are for another. Spins are opposed in all of the Gd–Gd pairs at 4.01 Å and in none at 5.68 Å. The spins form alternating (110) layers, 2.8 Å apart.", "This is the lowest state found from six collinear starts. The list's distances and energies, per Gd, are from rougher runs with fewer k-points, on the structure relaxed from parallel spins. With the two compared states relaxed and with the full k-points, this state lies 1.8 meV per Gd below parallel spins. The list leaves out further states, from +0.2 up.", "The ground state's bands, in r²SCAN, touch or overlap only slightly, and that functional can close a real gap."]}}